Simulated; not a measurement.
{"formula": "MgTiPd6", "space_group": "P4/mmm", "property": "plasma frequency and Fermi velocity", "method": {"name": "r²SCAN", "program": "The DFT code and BoltzTraP2 26.3.1", "known_error": "In our tests on 28 metals, its plasma frequencies missed the measured ones by 13% in the median and were mostly too high, most of all in the magnets Fe and FeSn, at 1.7 and 2.6 times the measured."}, "notes": ["BoltzTraP2 interpolated the bands from 2700 irreducible k-points. The sums over the Fermi surface are at 300 K, without spin–orbit coupling. The plasma frequency is Drude's, unscreened. All electrons are taken to have one mean free path λ, which isn't calculated. Correlations that make electrons heavier are left out."], "values": {"plasma_frequency_eV": 4.44, "rms_fermi_velocity_1e5_m_per_s": 3.83, "resistivity_times_mean_free_path_1e-16_ohm_m2": 11.2, "lowest_plasma_frequency_eV": 3.59, "highest_plasma_frequency_eV": 4.82, "resistivity_times_mean_free_path_along_best_axis_1e-16_ohm_m2": 10.2, "resistivity_times_mean_free_path_along_worst_axis_1e-16_ohm_m2": 14.3}, "structure": {"cell": {"a": 3.916, "c": 7.812}, "sites": [["Mg", "1a", 0, 0, 0], ["Ti", "1b", 0, 0, 0.5], ["Pd", "1c", 0.5, 0.5, 0], ["Pd", "1d", 0.5, 0.5, 0.5], ["Pd", "4i", 0, 0.5, 0.2573]], "relaxed_in": "r²SCAN", "starting_structure": "a calculated one from the Alexandria database"}, "ground_state": {"method": "r²SCAN", "program": "dft", "energy_above_hull_meV_per_atom": 0, "magnetic_order": "none"}, "notes_on_the_results": {"notes": ["The plasma frequency is 4.82 eV in the ab plane and 3.59 along c, with a root mean square of 4.44. On their own k-mesh, these sums have 0.77 states per eV and atom at the Fermi level.", "The resistivity times λ is 10.2 × 10⁻¹⁶ Ω m² in the ab plane and 14.3 along c, with a harmonic mean of 11.2."]}, "run_times": {"this_property": ["r²SCAN single point with band energies, 2 runs (8 atoms, 384 k-points): 16 s (bands at 72 k-points) and 20 s (bands at 168 k-points) on 4 vCPUs (AMD EPYC).", "r²SCAN single point with band energies, 9 runs (8 atoms, 384 k-points): from 8 s (bands at 320 k-points) to 20 s (bands at 900 k-points) on 16 vCPUs (AMD EPYC), summing to 1.9 min.", "BoltzTraP2, band interpolation and Boltzmann transport, 5 runs (8 atoms, 6 bands): from 6 s (72 irreducible k-points) to 58 s (2,700 irreducible k-points) on 4 vCPUs (AMD EPYC), summing to 94 s.", "Together these used 39 vCPU-minutes."]}}